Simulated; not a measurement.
{"formula": "TiW5Cr6", "space_group": "Immm", "property": "relaxed structure and formation energy", "method": {"name": "r²SCAN", "program": "dft", "known_error": "On magnetic metals in our tests, it missed measured formation enthalpies by 0.08 eV per atom and volumes by 2% on average. Its competing phases and elements may have used any of our builds. Put on one zero, their energies agreed within 0.13 meV per atom in nine of ten, but about one magnetic run in fifty ended in another state."}, "notes": ["A learned potential took the relaxation's first steps, and DFT finished it. No distortion of lower symmetry was looked for, except any that an order of spins or orbitals brings, so the crystal may be unstable against one.", "The values with spin–orbit coupling rest on a further run, with no atom moved and the spins started along c. All the others leave it out.", "The hull is built from a list of measured and predicted phases of these elements, in the same method. Most of those were relaxed by a learned potential and then loosely by DFT, which in a few left the potential's cell as it was.", "In our tests the cohesive energies of 22 transition metals missed by 0.4 eV per atom on average, and a compound carries its elements' errors in proportion.", "The states at the Fermi level are averaged over about 0.1 eV.", "A label such as W1 counts that element's sites, in the structure's order.", "The formation energy is relative to ω-Ti (lower in r²SCAN than its usual form), bcc W and antiferromagnetic bcc Cr.", "Our list of phases has no other structure of this formula, so none was compared.", "r²SCAN puts the magnetic metals Cr, Fe and Co too low in energy beside many of their compounds, so one that has been made can seem unstable, most of all where that element is among its competing phases. In our tests, the formation energies of CoSb, Co₂P, Zr₂Co, HfCo₂, FeGe, FeSi and Cr₃Si lay about 0.1 to 0.2 eV per atom above measured ones, but those of Pt's alloys with Cr or Fe (CrPt₃, FePt, FePt₃ and Fe₃Pt) lay about as far below.", "r²SCAN can give a metal moments that are too large, or that the real one lacks, and can choose the wrong order."], "caution": "Some of these results are doubtful; see the notes after them.", "values": {"formation_energy_eV_per_atom": 0.108, "energy_above_hull_meV_per_atom": 147, "cohesive_energy_eV_per_atom": 5.35, "band_gap_eV": 0.0, "states_at_fermi_level_per_eV_per_atom": 0.4, "unenhanced_sommerfeld_coefficient_mJ_per_K2_per_mol_of_atoms": 0.93, "density_g_per_cm3": 12.96, "volume_Å3_per_atom": 13.66, "magnetic_order": "ferromagnetic", "kind_of_order_is_decided_in_this_method": false, "net_moment_μB_per_formula_unit": 1.55, "formation_energy_with_spin_orbit_eV_per_atom": 0.113, "band_gap_with_spin_orbit_eV": 0.0, "states_at_fermi_level_with_spin_orbit_per_eV_per_atom": 0.46, "dimensions_of_bonding": 3, "is_polar": false, "nearest_neighbours_Å": {"W–Cr": 2.6, "Ti–Cr": 2.62}, "neighbours": {"Ti": "8 Cr at 2.62 Å and 6 W at 3.01 Å", "W1": "8 Cr (4 at 2.60 and 4 at 2.61 Å), 4 W at 3.01 Å and 2 Ti at 3.01 Å", "W2": "8 Cr (4 at 2.60 and 4 at 2.61 Å) and 6 W (4 at 3.01 and 2 at 3.02 Å)", "W3": "8 Cr (2 at 2.60 and 6 at 2.61 Å), 2 Ti at 3.01 Å and 4 W (2 at 3.01 and 2 at 3.02 Å)", "Cr1": "6 W (4 at 2.60 and 2 at 2.61 Å), 2 Ti at 2.62 Å and 6 Cr (1 at 2.99, 4 at 3.02 and 1 at 3.04 Å)", "Cr2": "7 W (2 at 2.60 and 5 at 2.61 Å), 1 Ti at 2.62 Å and 6 Cr at 2.99 to 3.03 Å"}, "lowest_mixture_of_other_formulas": [{"formula": "TiW5", "space_group": "Cmmm", "share_of_atoms": 0.5, "formation_energy_eV_per_atom": -0.078, "structure_is_by_analogy": true}, {"formula": "Cr", "share_of_atoms": 0.5}], "energy_above_that_mixture_meV_per_atom": 147}, "structure": {"cell": {"a": 4.26, "b": 6.027, "c": 12.768}, "sites": [["Ti", "2a", 0, 0, 0], ["W", "2d", 0.5, 0, 0.5], ["W", "4i", 0, 0, 0.3335], ["W", "4j", 0.5, 0, 0.166], ["Cr", "4h", 0, 0.2481, 0.5], ["Cr", "8l", 0, 0.251, 0.1677]], "relaxed_in": "r²SCAN", "before_relaxation": {"source": "a calculated one from the Alexandria database", "space_group": "Immm", "cell": {"a": 4.283, "b": 6.051, "c": 12.824}, "sites": [["Ti", "2a", 0, 0, 0], ["W", "2d", 0.5, 0, 0.5], ["W", "4i", 0, 0, 0.3337], ["W", "4j", 0.5, 0, 0.1662], ["Cr", "4h", 0, 0.2491, 0.5], ["Cr", "8l", 0, 0.2503, 0.1674]]}}, "notes_on_the_results": {"notes": ["The magnetic order is undecided, since the lowest states are too close to rank with confidence."]}, "run_times": {"relaxation_and_ground_state": ["The learned potential PET-OMat, first guess at the structure, which DFT may not use (12 atoms): 9 s on 4 vCPUs (AMD EPYC).", "r²SCAN single point, 41 runs (12 atoms): from 12 s (192 k-points, light settings) to 53 s (200 k-points, spin-polarised, light settings) on 4 vCPUs (AMD EPYC), summing to 21 min.", "r²SCAN single point, 31 runs (spin-polarised): from 11 s to 27 s (both of those: 12 atoms, 192 k-points, light settings) on 16 vCPUs (AMD EPYC), summing to 8.8 min.", "r²SCAN relaxation, 6 runs (12 atoms): from 16 s (540 k-points, 5 steps) to 29 s (540 k-points, spin-polarised, 4 steps) on 16 vCPUs (AMD EPYC), summing to 2.4 min.", "r²SCAN single point, 2 runs (12 atoms, 192 k-points, spin-polarised, light settings): 1.8 to 2.1 min each on 16 vCPUs (AMD EPYC).", "r²SCAN single point, 2 runs (12 atoms, spin-polarised, light settings): 64 s (200 k-points) and 3.9 min (192 k-points) on 4 vCPUs (AMD EPYC).", "r²SCAN single point with band energies (12 atoms, 540 k-points, bands at 210 k-points, spin-polarised): 32 s on 16 vCPUs (AMD EPYC).", "r²SCAN single point with density of states (12 atoms, 135 k-points, 1,080-point k-mesh for the density of states, spin-polarised): 17 s on 16 vCPUs (AMD EPYC).", "r²SCAN+SOC single point with density of states (12 atoms, 135 k-points, 1,080-point k-mesh for the density of states): 37 s on 16 vCPUs (AMD EPYC).", "Together these used 6.2 vCPU-hours."]}}